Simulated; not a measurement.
{"formula": "TlScSe2", "space_group": "R-3m", "property": "electric field gradients and quadrupole couplings", "method": {"name": "r²SCAN+rVV10", "program": "dft", "known_error": "In our tests on 74 crystals, 83 quadrupole couplings of various elements lay typically 10% from the measured ones, and within 25% four times in five, though small ones can be far off."}, "notes": ["The gradients are for atoms at rest. Vzz is the tensor's principal value of largest size. A coupling is the size of eQVzz/h, for the isotope's tabulated quadrupole moment Q (Stone, IAEA, INDC(NDS)-0833, 2021).", "Spin–orbit coupling is left out, which can move the gradients at and beside Tl. In our tests it moved some heavy elements' by next to nothing, and Bi's in Bi₂Se₃ by over half.", "We haven't compared a gradient at Tl with measurement, so the known error doesn't cover it.", "The remaining notes are on the crystal's structure and ground state.", "Without spin–orbit coupling, a narrow gap in r²SCAN+rVV10 of a compound of Sb, Te, Hg or Tl can be too wide as well as too narrow.", "With spin–orbit coupling a gap in r²SCAN+rVV10 is usually too narrow, so it needn't be nearer the real one than the gap without."], "structure": {"cell": {"a": 3.931, "c": 22.995}, "sites": [["Tl", "3a", 0, 0, 0], ["Sc", "3b", 0, 0, 0.5], ["Se", "6c", 0, 0, 0.232]], "relaxed_in": "r²SCAN+rVV10", "starting_structure": "a calculated one from the Materials Project"}, "values": {"sites": {"Tl": {"Vzz_1e21_V_per_m2": -8.15, "asymmetry": 0.0}, "Sc": {"Vzz_1e21_V_per_m2": -0.008, "asymmetry": 0.0, "Vzz_axis": "along c", "isotope": "45Sc", "quadrupole_coupling_size_MHz": 0.043, "highest_NQR_line_MHz": 0.009}, "Se": {"Vzz_1e21_V_per_m2": 2.76, "asymmetry": 0.0}}}, "ground_state": {"method": "r²SCAN+rVV10", "program": "dft", "energy_above_hull_meV_per_atom": 0, "magnetic_order": "none"}, "run_times": {"this_property": ["r²SCAN+rVV10 single point with electric field gradients (4 atoms, 400 k-points): 8 s on 4 vCPUs (Intel Xeon)."]}}